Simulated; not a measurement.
{"formula": "Sn2BiTe", "space_group": "I4_1/amd", "property": "optical response and colour of a metal", "method": {"name": "r²SCAN+rVV10", "program": "dft", "known_error": "In our tests on 21 metals, its reflectance near 633 nm missed the measured one by 4 percentage points in the median, but by 19 to 28 in copper, TiN and AuAl₂, and in an earlier test by 38 in VN."}, "notes": ["The spectrum is that of independent particles, without local fields or spin–orbit coupling. The free electrons' damping isn't calculated, but taken as 0.1 eV. The transitions between bands are smeared by 0.1 eV, and their lifetimes, which would smooth peaks and dips, are left out.", "A reflectance is a flat surface's at normal incidence, and the colour is that of its mirror reflection in daylight. They and ε are means over polarisations. The film is free-standing and has that mean ε, and the sunlight is AM1.5G. The sphere is far smaller than the wavelength, and a value for a range is a mean over photon energy.", "The lowest plasmon is taken as the first energy at which ε₁ rises through zero with an ε₂ under 2, or under 5 if that zero is sharp. The strongest peak of energy loss can lie far higher. Over 8 eV ε₁ often grazes zero, so the plasmon can be many eV wide, and another zero could have counted. Its energy hasn't been tested against measurement."], "structure": {"origin_choice": 2, "cell": {"a": 6.268, "c": 12.63}, "sites": [["Sn", "8e", 0, 0.25, 0.1235], ["Bi", "4a", 0, 0.75, 0.125], ["Te", "4b", 0, 0.25, 0.375]], "relaxed_in": "r²SCAN+rVV10", "starting_structure": "a calculated one from the Alexandria database"}, "values": {"unscreened_plasma_energy_of_free_electrons_eV": 6.02, "least_unscreened_plasma_energy_over_polarisations_eV": 5.97, "polarisation_of_plasmon_and_onset": "none, as they are those of the mean ε", "lowest_plasmon_eV": 14.49, "interband_onset_eV": null, "reflectance_percent": {"450 nm": 82, "550 nm": 79, "633 nm": 79, "650 nm": 78}, "permittivity_at_633_nm": {"ε1": -29, "ε2": 31}, "interband_ε2": {"0.5 eV": 78, "0.75 eV": 34, "1 eV": 65, "1.25 eV": 59, "1.5 eV": 49, "2 eV": 28, "3 eV": 6.9, "5 eV": 1.9}, "plasmonic_quality_−ε1/ε2_at_633_nm": 0.94, "colour_CIELAB": {"L*": 91, "a*": 0, "b*": -2, "C*": 2}, "sunlight_absorbed_by_an_opaque_piece_percent": 22, "daylight_through_a_10_nm_film_percent": 13, "width_of_hyperbolic_range_eV": 0.0, "absorption_of_a_small_sphere_in_water_um2_per_um3": {"400 to 700 nm": 7.0, "700 to 1350 nm": 2.4}, "mean_interband_ε2_from_800_to_2500_nm": 54}, "ground_state": {"method": "r²SCAN+rVV10", "program": "dft", "energy_above_hull_meV_per_atom": 63, "magnetic_order": "none"}, "notes_on_the_results": {"notes": ["The free electrons' plasma energy is 6.02 eV (6.0 across c and 6.1 along c). The mean ε₁ first rises through zero at 5.45 eV, but with an ε₂ of 3.5 that is too damped to count as a plasmon. With such a loss a zero counts only if its width is under a fifth of its energy, and this one's width is more than that energy. The lowest zero that is sharp, or has little loss, is the plasmon at 14.49 eV.", "Up to 8 eV, the mean ε₂ of the transitions between bands has local peaks of 68 at 1.1 eV and 6.2 at 6.3 eV. It is already over 1 at 0.3 eV, the lowest energy that is looked at, so no onset is given. A clear window, in which it stays under 1 just above the plasmon, is looked for only where the plasmon lies under 5 eV.", "At 633 nm, depending on the polarisation, it reflects 78% across c and 80% along c, a contrast of 3 points by the unrounded values.", "Between 0.5 and 5 eV, a small sphere of it in water absorbs with its most prominent peak at 4.64 eV, where its cross-section for each volume is 307 μm² per μm³ and ε is −3.3 + 1.5i. The sphere's plasmon needs ε₁ near −3.5 and a small ε₂.", "From 5.31 eV to 5.79 eV, ε₁ is negative for one polarisation and positive for another, and that is the widest of several such stretches. But to count as hyperbolic it has to be larger in size than ε₂ in both, and no such range is 0.05 eV wide. Within that stretch it comes nearest at 5.56 eV, where ε is 0.42 + 4.1i across c and −0.71 + 3.6i along c.", "The remaining notes are on the crystal's structure and ground state.", "The crystal's relaxation began in space group Pmna with 16 atoms in the primitive cell, and ended within 0.03 Å of the higher symmetry of space group I4_1/amd."]}, "run_times": {"this_property": ["r²SCAN+rVV10 single point with independent-particle optics (8 atoms, 245 k-points, 127 bands, k·p interpolation between the k-points): 76 s on 4 vCPUs (Intel Xeon)."]}}